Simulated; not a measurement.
{"formula": "La3Ni2Ga3", "space_group": "C2/m", "property": "relaxed structure and formation energy", "method": {"name": "r²SCAN", "program": "dft", "known_error": "On alloys and other crystals with few anions or none in our tests, it missed measured formation enthalpies by 0.05 eV per atom and volumes by 1.5% on average. Its competing phases and elements may have used one too. Put on one zero, their energies agreed within 0.13 meV per atom in nine of ten, but about one magnetic run in fifty ended in another state."}, "notes": ["A learned potential took the relaxation's first steps, and DFT finished it. No distortion of lower symmetry was looked for, except any that an order of spins or orbitals brings, so the crystal may be unstable against one.", "The hull is built from a list of measured and predicted phases of these elements, in the same method. Most of those were relaxed by a learned potential and then loosely by DFT, which in a few left the potential's cell as it was.", "In our tests the cohesive energies of 22 transition metals missed by 0.4 eV per atom on average, and a compound carries its elements' errors in proportion.", "The states at the Fermi level are averaged over about 0.1 eV.", "A label such as La1 counts that element's sites, in the structure's order.", "The formation energy is relative to double hcp La, ferromagnetic fcc Ni and α-Ga.", "Our list of phases has no other structure of this formula, so none was compared."], "values": {"formation_energy_eV_per_atom": -0.589, "energy_above_hull_meV_per_atom": 45, "cohesive_energy_eV_per_atom": 4.29, "band_gap_eV": 0.0, "states_at_fermi_level_per_eV_per_atom": 0.69, "unenhanced_sommerfeld_coefficient_mJ_per_K2_per_mol_of_atoms": 1.62, "density_g_per_cm3": 6.92, "volume_Å3_per_atom": 22.29, "magnetic_order": "none", "dimensions_of_bonding": 3, "is_polar": false, "nearest_neighbours_Å": {"Ni–Ga": 2.42, "La–Ni": 2.68, "La–Ga": 3.23}, "neighbours": {"La1": "8 Ga (4 at 3.23 and 4 at 3.33 Å), 4 La (2 at 3.57 and 2 at 3.68 Å) and 2 Ni at 3.60 Å", "La2": "4 Ni (1 at 2.68, 1 at 2.87 and 2 at 3.25 Å, the nearest two 136° apart), 7 Ga at 3.32 to 3.44 Å and 4 La (1 at 3.57, 1 at 3.68 and 2 at 3.95 Å)", "Ni": "3 Ga (2 at 2.42 and 1 at 2.47 Å), 2 Ni at 2.58 Å and 4 La (1 at 2.68, 1 at 2.87 and 2 at 3.25 Å)", "Ga1": "8 La (4 at 3.32 and 4 at 3.33 Å)", "Ga2": "3 Ni (2 at 2.42 and 1 at 2.47 Å) and 7 La at 3.23 to 3.44 Å"}, "shortest_distances_of_other_pairs_Å": {"Ga–Ga": 3.49}, "lowest_mixture_of_other_formulas": [{"formula": "LaNiGa", "space_group": "P2_1/c", "share_of_atoms": 0.75, "formation_energy_eV_per_atom": -0.615, "structure_is_from": "the Materials Project"}, {"formula": "LaGa", "space_group": "Cmcm", "share_of_atoms": 0.25, "formation_energy_eV_per_atom": -0.69, "structure_is_from": "the Materials Project"}], "energy_above_that_mixture_meV_per_atom": 45}, "structure": {"cell": {"a": 16.641, "b": 4.234, "c": 5.14, "beta": 100.08}, "sites": [["La", "2a", 0, 0, 0], ["La", "4i", 0.156, 0, 0.5726], ["Ni", "4i", 0.2196, 0, 0.0884], ["Ga", "2d", 0, 0.5, 0.5], ["Ga", "4i", 0.3513, 0, 0.9301]], "relaxed_in": "r²SCAN", "before_relaxation": {"source": "a calculated one from the Alexandria database", "space_group": "C2/m", "cell": {"a": 16.63, "b": 4.264, "c": 5.158, "beta": 100.01}, "sites": [["La", "2a", 0, 0, 0], ["La", "4i", 0.1567, 0, 0.5787], ["Ni", "4i", 0.2209, 0, 0.0966], ["Ga", "2d", 0, 0.5, 0.5], ["Ga", "4i", 0.3533, 0, 0.9245]]}}, "notes_on_the_results": {"notes": ["The relaxed crystal is itself among the listed phases, one from Alexandria.", "No lower state came from starting with parallel spins."]}, "run_times": {"relaxation_and_ground_state": ["The learned potential PET-OMat, first guess at the structure, which DFT may not use (8 atoms): 8 s on 4 vCPUs (Intel Xeon).", "r²SCAN single point, 4 runs (8 atoms): from 15 s (196 k-points, light settings) to 27 s (196 k-points, spin-polarised, light settings) on 4 vCPUs (AMD EPYC), summing to 87 s.", "r²SCAN single point (8 atoms, 540 k-points): 11 s on 16 vCPUs (AMD EPYC).", "r²SCAN relaxation (8 atoms, 240 k-points, 7 steps): 14 s on 16 vCPUs (AMD EPYC).", "r²SCAN single point with band energies (8 atoms, 280 k-points, bands at 341 k-points): 16 s on 16 vCPUs (AMD EPYC).", "Together these used 17 vCPU-minutes."]}}